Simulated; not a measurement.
{"series": "Capture at the levels of Zn_In–v_In in bixbyite In₂O₃", "what_changes": "the charge", "about": "These values are gathered from the members' own records, and the series may have further members that aren't given here. A pair of members is compared in the methods that have both. The methods disagree on it if two put it in opposite orders, each by more than any stated margin, and it's otherwise too close to tell if one is within that margin. Signs are counted likewise. A percentage is null where the mean size is within the margin. Agreement between methods doesn't show that they're right.", "quantities": [{"quantity": "the level above the valence band, in eV", "methods_and_checks": ["DFT, in supercells of 120 to 224 sites, with the screened hybrid HSE06, r²SCAN with 1/ε∞ of exact exchange (DD-r²SCAN), the middle-range hybrid HISS and plain r²SCAN. Each has its own band edges and its own curves, along the line between the two charges' minima. A small v is a vacancy. HSE06's levels passed their lab check, missing 55 measured ones, mostly in Si, Ge and GaN, by 0.13 eV on average (10% of the gap), while HISS's and r²SCAN's failed it. HSE06's differences within a host missed by 0.14 eV, nearly their own mean size, its only three in oxides were about 0.4 eV too shallow, and no gate oxide or silicon nitride was checked."], "members": [{"member": "(+2/+1)", "note": "It lies on site 1 of In's 2 kinds (6 O at a mean 2.18 Å in the crystal) and site 2 of In's 2 kinds (6 O at a mean 2.19 Å in the crystal). Its own record has further notes. It's outside the gap in r²SCAN. The search for starts, in HSE06 or r²SCAN, met a state well under its own lowest Zn_In–v_In(+2), at this charge or another, in which the host had rearranged further or another defect had formed. That state wasn't taken as a start. The search for starts, in HSE06 or r²SCAN, met a state well under its own lowest Zn_In–v_In(+1), at this charge or another, in which the host had rearranged further or another defect had formed. That state wasn't taken as a start.", "HSE06": 0.43, "HISS": 0.96, "r²SCAN": -0.16}, {"member": "(+1/0)", "note": "It lies on site 1 of In's 2 kinds (6 O at a mean 2.18 Å in the crystal) and site 2 of In's 2 kinds (6 O at a mean 2.19 Å in the crystal). Its own record has further notes. The search for starts, in HSE06 or r²SCAN, met a state well under its own lowest Zn_In–v_In(+1), at this charge or another, in which the host had rearranged further or another defect had formed. That state wasn't taken as a start.", "HSE06": 0.77, "DD-r²SCAN": 1.34, "HISS": 1.29}, {"member": "(0/-1)", "note": "It lies on site 1 of In's 2 kinds (6 O at a mean 2.18 Å in the crystal) and site 2 of In's 2 kinds (6 O at a mean 2.19 Å in the crystal). Its own record has further notes.", "HSE06": 1.67, "DD-r²SCAN": 2.12, "HISS": 2.07}]}, {"quantity": "the mean of the two charges' relaxation energies, in eV", "methods_and_checks": ["DFT, in supercells of 120 to 224 sites, with the screened hybrid HSE06, r²SCAN with 1/ε∞ of exact exchange (DD-r²SCAN), the middle-range hybrid HISS and plain r²SCAN. Each has its own band edges and its own curves, along the line between the two charges' minima. A small v is a vacancy. These missed their lab check: 20 in HSE06, mostly in GaN, were too large by 0.17 eV on average (53% of their mean), as an offset and not a factor, though changes within a host were good to 28%."], "members": [{"member": "(+2/+1)", "note": "It lies on site 1 of In's 2 kinds (6 O at a mean 2.18 Å in the crystal) and site 2 of In's 2 kinds (6 O at a mean 2.19 Å in the crystal). Its own record has further notes. HSE06's and r²SCAN's rest on an extended curve.", "HSE06": 0.98, "DD-r²SCAN": 1.09, "HISS": 1.21, "r²SCAN": 0.33}, {"member": "(+1/0)", "note": "It lies on site 1 of In's 2 kinds (6 O at a mean 2.18 Å in the crystal) and site 2 of In's 2 kinds (6 O at a mean 2.19 Å in the crystal). Its own record has further notes.", "HSE06": 0.92, "DD-r²SCAN": 1.09, "HISS": 1.22}, {"member": "(0/-1)", "note": "It lies on site 1 of In's 2 kinds (6 O at a mean 2.18 Å in the crystal) and site 2 of In's 2 kinds (6 O at a mean 2.19 Å in the crystal). Its own record has further notes. HSE06's and DD-r²SCAN's rest on an extended curve.", "HSE06": 1.58, "DD-r²SCAN": 1.69, "HISS": 1.85}], "agreement": {"margin": 0.03, "all methods": {"on_each_member's_sign": {"agree": 3, "disagree": 0}, "on_each_pair's_order": {"disagree": 0}}, "DD-r²SCAN against HSE06": {"on_each_member's_sign": {"agree": 3, "disagree": 0}, "on_each_pair's_order": {"disagree": 0}, "mean_absolute_difference_as_percent_of_the_mean_size": 11.2, "mean_absolute_difference_in_changes_between_members_as_percent_of_their_mean_size": 9.1}, "HISS against HSE06": {"on_each_member's_sign": {"agree": 3, "disagree": 0}, "on_each_pair's_order": {"disagree": 0}, "mean_difference": 0.267, "mean_absolute_difference_as_percent_of_the_mean_size": 23.0, "mean_absolute_difference_in_changes_between_members_as_percent_of_their_mean_size": 10.6}}}, {"quantity": "the classical barrier to capturing an electron, in eV, where the level is in the gap and the curves give one under 2.5", "methods_and_checks": ["DFT, in supercells of 120 to 224 sites, with the screened hybrid HSE06, r²SCAN with 1/ε∞ of exact exchange (DD-r²SCAN), the middle-range hybrid HISS and plain r²SCAN. Each has its own band edges and its own curves, along the line between the two charges' minima. A small v is a vacancy. These missed their lab check: half of 16 in HSE06 were 0.12 to 2.3 eV where the measured activation energy is under 0.09, so a high one doesn't show that the real capture is slow."], "members": [{"member": "(+2/+1)", "note": "It lies on site 1 of In's 2 kinds (6 O at a mean 2.18 Å in the crystal) and site 2 of In's 2 kinds (6 O at a mean 2.19 Å in the crystal). Its own record has further notes. HSE06's, DD-r²SCAN's and HISS's rest on an extended curve."}, {"member": "(+1/0)", "note": "It lies on site 1 of In's 2 kinds (6 O at a mean 2.18 Å in the crystal) and site 2 of In's 2 kinds (6 O at a mean 2.19 Å in the crystal). Its own record has further notes. DD-r²SCAN's rests on an extended curve."}, {"member": "(0/-1)", "note": "It lies on site 1 of In's 2 kinds (6 O at a mean 2.18 Å in the crystal) and site 2 of In's 2 kinds (6 O at a mean 2.19 Å in the crystal). Its own record has further notes. DD-r²SCAN's rests on an extended curve.", "DD-r²SCAN": 0.03, "HISS": 0.03}]}, {"quantity": "the classical barrier to capturing a hole, in eV, where the level is in the gap and the curves give one under 2.5", "methods_and_checks": ["DFT, in supercells of 120 to 224 sites, with the screened hybrid HSE06, r²SCAN with 1/ε∞ of exact exchange (DD-r²SCAN), the middle-range hybrid HISS and plain r²SCAN. Each has its own band edges and its own curves, along the line between the two charges' minima. A small v is a vacancy. These missed their lab check: half of 16 in HSE06 were 0.12 to 2.3 eV where the measured activation energy is under 0.09, so a high one doesn't show that the real capture is slow."], "members": [{"member": "(+2/+1)", "note": "It lies on site 1 of In's 2 kinds (6 O at a mean 2.18 Å in the crystal) and site 2 of In's 2 kinds (6 O at a mean 2.19 Å in the crystal). Its own record has further notes. HSE06's rests on an extended curve.", "HSE06": 0.07, "DD-r²SCAN": 0.0, "HISS": 0.01}, {"member": "(+1/0)", "note": "It lies on site 1 of In's 2 kinds (6 O at a mean 2.18 Å in the crystal) and site 2 of In's 2 kinds (6 O at a mean 2.19 Å in the crystal). Its own record has further notes. HSE06's, DD-r²SCAN's and HISS's rest on an extended curve.", "HSE06": 0.0, "DD-r²SCAN": 0.02, "HISS": 0.0}, {"member": "(0/-1)", "note": "It lies on site 1 of In's 2 kinds (6 O at a mean 2.18 Å in the crystal) and site 2 of In's 2 kinds (6 O at a mean 2.19 Å in the crystal). Its own record has further notes. HSE06's, DD-r²SCAN's and HISS's rest on an extended curve.", "HSE06": 0.01, "DD-r²SCAN": 0.05, "HISS": 0.03}], "agreement": {"margin": 0.03, "all methods": {"on_each_member's_sign": {"agree": 0, "disagree": 0, "too_close_to_tell": 3}, "on_each_pair's_order": {"agree": 0}}, "DD-r²SCAN against HSE06": {"on_each_member's_sign": {"agree": 0, "disagree": 0, "too_close_to_tell": 3}, "on_each_pair's_order": {"agree": 0}, "mean_difference": -0.00333, "mean_absolute_difference_as_percent_of_the_mean_size": null, "mean_absolute_difference_in_changes_between_members_as_percent_of_their_mean_size": 157.1}, "HISS against HSE06": {"on_each_member's_sign": {"agree": 0, "disagree": 0, "too_close_to_tell": 3}, "on_each_pair's_order": {"agree": 0, "disagree": 0, "too_close_to_tell": 3}, "mean_difference": -0.0133, "mean_absolute_difference_as_percent_of_the_mean_size": null, "mean_absolute_difference_in_changes_between_members_as_percent_of_their_mean_size": 114.3}}}]}